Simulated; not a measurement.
{"formula": "Au6InGa", "space_group": "P4/mmm", "property": "orbital make-up of the electronic states", "method": {"name": "r²SCAN, with Löwdin's projections of the states", "program": "our DFT code", "known_error": "In our tests on 61 crystals, our DFT code and VASP agreed within 0.05 eV on a centre and 1 point on a share nine times in ten, but another choice of orbitals often changes a share by 10 to 60% of itself, and typically moves a centre by 0.1 eV, or by 0.3 for an early metal's d and 0.7 for a metal's p."}, "notes": ["Our DFT code projects the states on free atoms' orbitals, made orthogonal by Löwdin's method, and our own script averages over energy, so counts and shares are approximate.", "A shell's centre is the mean energy of the middle 80% of its filled states, over all its element's atoms, and its marks are the means around their 10% and 90% points. Its count includes its share of the bonds, so a formally empty shell has one too.", "Energies are from the Fermi level, and states are counted down to −12 eV, or −17 for In 5s, In 5p, Ga 4s and Ga 4p. A shell may have gaps between its marks, so its centre is a mean and needn't be a level. Weight in a distant band can pull a mark far out, and the centre too.", "Densities of states are of both spins, and are converged to about 5%, except beside narrow peaks and in dips. Those at the Fermi level are averaged over about 0.1 eV, so beside a steep edge they take in its tail.", "The rest of the states lies in shells that aren't named, such as most elements' outer s, or in no orbital, as between the atoms. Most metals' empty p shells aren't projected on, so their neighbours' counts and shares take in part of that weight.", "These states are calculated without spin–orbit coupling, which would split Au 5d and In 5p."], "structure": {"cell": {"a": 4.186, "c": 8.12}, "sites": [["Au", "1a", 0, 0, 0], ["Au", "1b", 0, 0, 0.5], ["Au", "4i", 0, 0.5, 0.2578], ["In", "1c", 0.5, 0.5, 0], ["Ga", "1d", 0.5, 0.5, 0.5]], "relaxed_in": "r²SCAN", "starting_structure": "a calculated one from the Alexandria database"}, "values": {"filled_shells": {"Au 5d": {"electrons_per_atom": 9.7, "centre_eV": -4.75, "lower_mark_eV": -6.5, "upper_mark_eV": -2.9}, "In 5s": {"electrons_per_atom": 1.3, "centre_eV": -6.34, "lower_mark_eV": -9.3, "upper_mark_eV": -1.6}, "In 5p": {"electrons_per_atom": 2.4, "centre_eV": -4.32, "lower_mark_eV": -7.8, "upper_mark_eV": -0.5}, "Ga 4s": {"electrons_per_atom": 1.5, "centre_eV": -6.48, "lower_mark_eV": -9.6, "upper_mark_eV": -1.3}, "Ga 4p": {"electrons_per_atom": 2.4, "centre_eV": -4.26, "lower_mark_eV": -7.7, "upper_mark_eV": -0.5}}, "states_at_the_fermi_level_per_eV_per_atom": 0.31, "mean_states_per_eV_per_atom_in_ranges_from_the_fermi_level": {"−1.5 to 0 eV": 0.33, "−0.3 to 0 eV": 0.33, "0 to 0.3 eV": 0.33, "0 to 1.5 eV": 0.31}, "shares_at_the_fermi_level_percent": {"Au 5d": 24, "Ga 4p": 18, "In 5p": 17, "Ga 4s": 7, "In 5s": 4, "the rest": 31}, "states_at_the_fermi_level_per_eV_per_atom_of_its_element": {"Au 5d": 0.1, "In 5s": 0.11, "In 5p": 0.42, "Ga 4s": 0.17, "Ga 4p": 0.45}}, "ground_state": {"method": "r²SCAN", "program": "our DFT code", "energy_above_hull_meV_per_atom": 66, "magnetic_order": "none"}, "notes_on_the_results": {"notes": ["Within 1.5 eV of the Fermi level the density of states, per eV and atom and averaged over about 0.1 eV, is highest (0.41) at −0.55 eV. Within 1.5 eV of the Fermi level it is lowest (0.11) at the lower end of that range."]}, "run_times": {"this_property": ["Our DFT code, r²SCAN single point with density of states (8 atoms, 405 k-points, 2,048-point k-mesh for the density of states): 13 s on 16 vCPUs (AMD EPYC)."]}}